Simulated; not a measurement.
{"formula": "La2SeF4", "space_group": "P4_2/mnm", "property": "band gap under pressure", "method": {"name": "r²SCAN, from cells of slightly less and more volume with the shape and atoms relaxed, at 0 K", "program": "dft", "known_error": "In our tests of r²SCAN on nine mostly stiff crystals without moments, the gap's dE/d ln V was on average 1.0 eV from the measured one and its dE/dP 7 meV per GPa, though a soft crystal's error per GPa can be many times that."}, "notes": ["The remaining notes are on the crystal's structure and ground state.", "The gap of a halide in r²SCAN is typically 25 to 35% too narrow, by our tests."], "values": {"gap_slope_with_pressure_meV_per_GPa": 45.7, "gap_slope_with_log_volume_eV": -4.33, "least_direct_gap_slope_with_log_volume_eV": -4.33, "hydrostatic_bulk_modulus_GPa": 94.8}, "structure": {"cell": {"a": 7.636, "c": 4.001}, "sites": [["La", "4f", 0.279, 0.279, 0], ["Se", "2a", 0, 0, 0], ["F", "8i", 0.1693, 0.5889, 0]], "relaxed_in": "r²SCAN", "starting_structure": "a calculated one from the Alexandria database"}, "ground_state": {"method": "r²SCAN", "program": "dft", "energy_above_hull_meV_per_atom": 43, "band_gap_eV": 3.7, "magnetic_order": "none"}, "notes_on_the_results": {"notes": ["With 2% less and more volume (steps of 0.02 in ln V), and the shape and atoms relaxed, the pressure changes by +1.98 and −1.81 GPa, which is a bulk modulus of 94.8 GPa. Each 1% of volume changes a by 0.39% and c by 0.21%.", "The r²SCAN gap changes by +86 meV when squeezed and by −87 meV when stretched, so dE/d ln V is −4.33 eV and dE/dP is 45.7 meV per GPa.", "The gap stays direct, so the least direct gap has nearly the same slope.", "The remaining notes are on the crystal's structure and ground state.", "The crystal lies 43 meV per atom above another structure of this formula, one built by analogy with a form of Ce₂SeF₄, in space group R-3m."]}, "run_times": {"this_property": ["r²SCAN relaxation in a fixed cell, 5 runs (14 atoms, 160 k-points): from 7 s (3 steps) to 12 s (5 steps) on 16 vCPUs (AMD EPYC), summing to 45 s.", "r²SCAN single point with band energies, 3 runs (14 atoms, 54 k-points): from 9 s to 15 s (both of those: bands at 27 k-points) on 4 vCPUs, summing to 35 s.", "Together these used 14 vCPU-minutes."]}}